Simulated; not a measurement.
{"formula": "KAg3Se2", "space_group": "C2/m", "property": "band gap", "method": {"name": "HSE06, without phonons or spin–orbit coupling, but for the values that name the coupling", "program": "dft", "known_error": "In our tests on 80 compounds of Cu or Ag, HSE06 missed the measured gap by 0.35 eV on average, and was usually too narrow."}, "notes": ["HSE06's band edges were sought on its k-mesh, at points where the ground state's bands lie at or near their edges, and where its own levels pointed to a narrower gap. So a place that symmetry doesn't fix is usually taken from those bands, and is only rough.", "Coordinates of k are in the reciprocal axes of the conventional cell."], "caution": "The crystal's structure or ground state is in some doubt; see the notes after the results.", "values": {"band_gap_eV": 0.75, "gap_type": "indirect", "valence_top_at": "near k = (0.7, 0, −0.4)", "conduction_bottom_at": "Γ", "least_direct_gap_eV": 0.84, "least_direct_gap_at": "Γ", "band_gap_with_spin_orbit_eV": 0.74}, "measured": ["The measured optical gap is about 1 eV, an indirect gap, at an unstated temperature, by UV–vis spectroscopy, taken here to be of the form with space group C2/m (Rettie et al., Journal of the American Chemical Society, 2018).", "A measured optical gap includes the effect of vibrations, which usually narrow it, by as much as 1 eV in the widest gaps. The exciton's binding lowers it too, and only some calculations include that. It can lie above a calculated one where the gap is indirect or forbidden, or where it is read from a Tauc plot, which depends on the kind of transition that is assumed.", "Measured: band gap 1.0 eV (powder, UV-vis spectroscopy).", "Measured: optical gap 1.0 eV (roughly, an indirect gap, at an unstated temperature, by UV–vis spectroscopy)."], "structure": {"cell": {"a": 16.548, "b": 4.363, "c": 8.874, "beta": 115.11}, "sites": [["K", "4i", 0.1347, 0, 0.0493], ["Ag", "4i", 0.0574, 0, 0.4048], ["Ag", "4i", 0.3123, 0, 0.563], ["Ag", "4i", 0.4074, 0, 0.3539], ["Se", "4i", 0.2037, 0, 0.7089], ["Se", "4i", 0.4843, 0, 0.79]], "relaxed_in": "r²SCAN", "starting_structure": "a measured one from the Crystallography Open Database"}, "ground_state": {"method": "r²SCAN", "program": "dft", "energy_above_hull_meV_per_atom": 0, "band_gap_eV": 0.31, "magnetic_order": "none"}, "notes_on_the_results": {"notes": ["The gap with spin–orbit coupling is HSE06's, less the 0.01 eV that the coupling takes from the gap in r²SCAN on this structure.", "The remaining notes are on the crystal's structure and ground state.", "Learned potentials relaxed some other structures of this formula and put them higher, and DFT didn't calculate them, so one may still be lower."]}, "run_times": {"this_property": ["HSE06 single point with band energies (12 atoms, 60 k-points, bands at 3 k-points): 50 s on 16 vCPUs (AMD EPYC).", "HSE06 single point (12 atoms, 60 k-points): 2.3 min on 16 vCPUs (AMD EPYC).", "r²SCAN+SOC single point with band energies (12 atoms, 60 k-points, with a search for the band edges over many further k-points): 19 s on 16 vCPUs (AMD EPYC).", "Together these used 55 vCPU-minutes.", "Of these, the runs added for a study of the band edges with spin–orbit coupling (methods run: r²SCAN+SOC) used 5.1 vCPU-minutes.", "A calculation may also rest on runs that weren't added for it."]}}